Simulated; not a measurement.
{"formula": "AgPu4O12", "space_group": "P-1", "property": "Bader charges", "method": {"name": "r²SCAN+U (U = 1 eV on Pu), with Bader's analysis of the density", "program": "our DFT code", "known_error": "In our tests on over 100 crystals, our DFT code's and VASP's mean charges of an element differed by 0.01 e in the median, and by about 0.3 e at most, in perchlorates, where our DFT code's match a calculation with all the electrons."}, "notes": ["Sites are numbered by element in the order of the structure's list, and are given only where an element's atoms differ by 0.05 e or more.", "A Bader charge is not an oxidation state: in a salt it's usually smaller, and in an alloy it also counts how the atoms share the space.", "Our own script averages the atoms' charges, and gives any maximum of the density on a bond between two like atoms of a non-metal or metalloid to those atoms.", "The values leave out spin–orbit coupling.", "The remaining notes are on the crystal's structure and ground state.", "r²SCAN+U can choose the wrong magnetic order, or give one to a crystal that really has none.", "With a U, an order of the f orbitals can distort a crystal far more than it really does."], "caution": "The crystal's structure or ground state is in some doubt; see the notes after the results.", "structure": {"cell": {"a": 7.035, "b": 7.085, "c": 7.135, "alpha": 108.56, "beta": 109.9, "gamma": 108.66}, "sites": [["Ag", "1a", 0, 0, 0], ["Pu", "1b", 0, 0, 0.5], ["Pu", "1c", 0, 0.5, 0], ["Pu", "1d", 0.5, 0, 0], ["Pu", "1h", 0.5, 0.5, 0.5], ["O", "2i", 0.0123, 0.8342, 0.1799], ["O", "2i", 0.1965, 0.5403, 0.2763], ["O", "2i", 0.2137, 0.9273, 0.6592], ["O", "2i", 0.3055, 0.3375, 0.576], ["O", "2i", 0.3157, 0.7355, 0.9725], ["O", "2i", 0.3471, 0.1668, 0.1606]], "relaxed_in": "r²SCAN+U (U = 1 eV on Pu)", "starting_structure": "a calculated one from the Alexandria database"}, "values": {"mean_charges_e": {"Ag": 1.17, "Pu": 2.65, "O": -0.98}, "charges_of_unlike_sites_e": {"Pu1": 2.62, "Pu2": 2.6, "Pu3": 2.76, "Pu4": 2.61, "O1": -1.06, "O2": -0.97, "O3": -0.98, "O4": -0.96, "O5": -0.89, "O6": -1.02}, "mean_basin_volumes_Å3": {"Ag": 15.1, "Pu": 15.7, "O": 15.9}}, "ground_state": {"method": "r²SCAN+U", "program": "our DFT code", "energy_above_hull_meV_per_atom": 125, "magnetic_order": "ferromagnetic", "kind_of_order_is_decided_in_this_method": false}, "notes_on_the_results": {"notes": ["The basins leave out 3% of the cell, where the density is under 0.001 electrons per bohr³.", "The remaining notes are on the crystal's structure and ground state.", "The crystal's relaxation began in space group I4/mmm with 17 atoms in the primitive cell, and didn't keep that symmetry.", "The ground state's moments on plutonium are the spins alone, without the orbital moments that spin–orbit coupling brings. The real moments on plutonium, and their order, may be quite different, or they may vanish.", "The magnetic order is undecided, since the lowest states are too close to rank with confidence.", "The gap depends on the order: in r²SCAN+U and on the same k-points, another state, with opposed spins and no net moment, has a gap that is 0.30 eV wider."]}, "run_times": {"this_property": ["Our DFT code, r²SCAN+U single point with Bader charges (17 atoms, 6×6×6 k-mesh, spin-polarised): 5.1 min on 16 vCPUs (Intel Xeon)."]}}